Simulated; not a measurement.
{"formula": "La4O", "space_group": "Pm-3m", "property": "plasma frequency and Fermi velocity", "method": {"name": "r²SCAN+rVV10", "program": "The DFT code and BoltzTraP2 26.3.1", "known_error": "In our tests on 28 metals, its plasma frequencies missed the measured ones by 13% in the median and were mostly too high, most of all in the magnets Fe and FeSn, at 1.7 and 2.6 times the measured."}, "notes": ["BoltzTraP2 interpolated the bands from 2470 irreducible k-points. The sums over the Fermi surface are at 300 K, without spin–orbit coupling. The plasma frequency is Drude's, unscreened. All electrons are taken to have one mean free path λ, which isn't calculated. Correlations that make electrons heavier are left out.", "These are the figures of the magnetic order that is given, and can change much with that order."], "caution": "The crystal's structure or ground state is in some doubt; see the notes after the results.", "structure": {"cell": {"a": 5.167}, "sites": [["La", "1a", 0, 0, 0], ["La", "3c", 0, 0.5, 0.5], ["O", "1b", 0.5, 0.5, 0.5]], "relaxed_in": "r²SCAN+rVV10", "starting_structure": "a calculated one from the Alexandria database"}, "values": {"plasma_frequency_eV": 4.76, "rms_fermi_velocity_1e5_m_per_s": 4.75, "resistivity_times_mean_free_path_1e-16_ohm_m2": 11.1}, "ground_state": {"method": "r²SCAN+rVV10", "program": "dft", "energy_above_hull_meV_per_atom": 18, "magnetic_order": "ferromagnetic", "kind_of_order_is_decided_in_this_method": false}, "notes_on_the_results": {"notes": ["The mean plasma frequency is 3.34 eV for the majority spin and 3.39 eV for the minority spin, which add in squares. In these sums the two spins have 0.55 and 0.50 states per eV and atom, with root-mean-square velocities of 4.61 and 4.90 × 10⁵ m/s. With one relaxation time, the current's spin polarisation is 2%, in favour of the minority spin.", "The remaining notes are on the crystal's structure and ground state.", "DFT often gives a metal weak moments that the real one lacks, so this one's may not be real."]}, "run_times": {"this_property": ["r²SCAN+rVV10 single point with band energies (5 atoms, 686 k-points, bands at 35 k-points, spin-polarised): 21 s on 4 vCPUs (AMD EPYC).", "r²SCAN+rVV10 single point with band energies, 11 runs (5 atoms, 686 k-points, spin-polarised): from 9 s (bands at 70 k-points) to 31 s (bands at 1,235 k-points) on 16 vCPUs (AMD EPYC), summing to 3.6 min.", "BoltzTraP2, band interpolation and Boltzmann transport, 6 runs (5 atoms): from 7 s (15 bands, 35 irreducible k-points) to 1.7 min (16 bands, 2,470 irreducible k-points) on 4 vCPUs (AMD EPYC), summing to 2.7 min.", "Together these used 70 vCPU-minutes."]}}